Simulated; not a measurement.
{"formula": "YbPt2Si", "space_group": "Pnma", "property": "magnetic ground state among collinear orders", "method": {"name": "r²SCAN", "program": "dft", "known_error": "On compounds of Ce, Yb and the actinides in our tests, it told rightly whether a magnet has a net moment or is an antiferromagnet in 29 of 41, and gave moments to 30 of 43 that have no magnetic order. Its competing phases and elements may have used any of our builds. Put on one zero, their energies agreed within 0.13 meV per atom in nine of ten, but about one magnetic run in fifty ended in another state."}, "notes": ["The moments are spins alone, and a site's is that within a sphere whose radius is about 0.4 of its atom's shortest bond.", "The values with spin–orbit coupling rest on a further run, with no atom moved and the spins started along c. All the others leave it out.", "A real form can lie above another if it is made at high pressure or temperature. DFT can also misrank two forms, as r²SCAN puts rutile above anatase, and hcp Co above bcc.", "r²SCAN binds trivalent Yb too weakly, by about 0.6 eV for each Yb atom beyond its usual error, and divalent YbCl₂ by 0.4, in our tests against measurement. It also puts Yb's filled 4f levels too high, which narrows the gap of a compound of divalent Yb or closes it.", "r²SCAN can give a metal moments that are too large, or that the real one lacks, and can choose the wrong order."], "caution": "Some of these results are doubtful; see the notes after them.", "structure": {"cell": {"a": 7.305, "b": 6.914, "c": 5.462}, "sites": [["Yb", "4c", 0.0231, 0.25, 0.1295], ["Pt", "8d", 0.1758, 0.052, 0.5979], ["Si", "4c", 0.3768, 0.25, 0.8701]], "relaxed_in": "r²SCAN", "starting_structure": "a measured one from the Crystallography Open Database"}, "values": {"magnetic_order": "antiferromagnetic", "kind_of_order_is_decided_in_this_method": false, "net_moment_μB_per_formula_unit": 0.0, "site_moments_μB": {"Yb": [0.4, -0.4]}, "with_spin_orbit": {"sizes_of_spin_moments_μB": {"Yb": 0.3}}, "without_it_on_the_same_k_points": {"sizes_of_spin_moments_μB": {"Yb": 0.41}}, "list_of_orders": [{"order": "the ground state's order (spins opposed in all of the Yb–Yb pairs at 3.75 Å and all at 3.88 Å)", "energy_meV_per_magnetic_atom": -1.1}, {"order": "spins opposed in all of the Yb–Yb pairs at 3.75 Å and none at 3.88 Å", "energy_meV_per_magnetic_atom": -0.8}, {"order": "spins opposed in none of the Yb–Yb pairs at 3.75 Å and all at 3.88 Å", "energy_meV_per_magnetic_atom": -0.7}, {"order": "spins opposed in half of the Yb–Yb pairs at 3.75 Å and half at 3.88 Å", "energy_meV_per_magnetic_atom": -0.7}, {"order": "parallel spins", "energy_meV_per_magnetic_atom": 0}]}, "ground_state": {"method": "r²SCAN", "program": "dft", "energy_above_hull_meV_per_atom": 22}, "notes_on_the_results": {"notes": ["By their coarse meshes of k-points, the list's energies can be several meV off.", "The crystal lies 22 meV per atom above another structure of this formula, one built by analogy with a form of CePt₂Si, in space group Cmcm.", "The magnetic order is undecided, since the lowest states are too close to rank with confidence. One of them has a net moment of 0.4 μB per formula unit, and the values are for another. Spins are opposed in all of the Yb–Yb pairs at 3.75 Å and in all at 3.88 Å. The spins form alternating (110) layers, 2.5 Å apart.", "This is the lowest state found from 14 collinear starts. The list's distances and energies, per Yb, are from rougher runs with fewer k-points, on the structure relaxed from parallel spins. With the full k-points, and relaxed only where that promised a gain, this state lies 0.3 meV per Yb below parallel spins. Relaxing this order promised next to no gain, so its structure is the one to which the parallel start relaxed. The list leaves out further states, from −0.7 up."]}}